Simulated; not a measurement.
{"formula": "C6H4ClIO", "space_group": "P2_1/c", "property": "refractive index and optical absorption", "method": {"name": "r²SCAN+rVV10 by independent particles, moved to HSE06's gap, without excitons, local fields, phonons or spin–orbit coupling", "program": "dft", "known_error": "In our tests on three crystals of molecules or rare-gas atoms the refractive index was 6 to 9% too high, partly because their relaxed cells are denser than the measured ones."}, "notes": ["Local fields, which are strong in a molecule or a molecular ion, would lower the index most along its bonds, and can halve the birefringence, though they hardly changed a carbonate's. If p, d or f levels of I form a band edge, spin–orbit coupling mixes them, which can brighten a weak or forbidden transition, though not one that parity forbids, and can shrink the spread between polarisations.", "The onsets rest on HSE06's gap, which is too narrow in such crystals, and leave out excitons, which lower a real edge and so take back much of that error, or reverse it. In our two tests, that gap lay 0.3 and 0.4 eV above the measured edge of absorption.", "The remaining notes are on the crystal's structure and ground state.", "In a crystal of molecules, the gap in r²SCAN+rVV10 was typically 35 to 45% narrower than by G₀W₀ in our tests."], "values": {"refractive_index_at_long_wavelengths": 1.86, "electronic_permittivity": 3.45, "refractive_index_at_589_nm": 1.91, "refractive_index_at_589_nm_by_polarisation": {"along b": 1.74, "at 35° from a": 1.89, "at 17° from c": 2.09}, "birefringence_at_long_wavelengths": 0.318, "birefringence_at_589_nm": 0.355, "abbe_number": 22, "onset_of_direct_absorption_at_1_per_μm_eV": 4.31, "onset_above_band_gap_eV": 0.03, "onset_of_direct_absorption_at_10_per_μm_eV": 4.48, "direct_absorption_at_589_nm_per_μm": 0, "efficiency_of_an_ideal_solar_cell_0.5_μm_thick_by_direct_absorption_percent": 0.0}, "structure": {"cell": {"a": 11.104, "b": 4.177, "c": 15.794, "beta": 107.08}, "sites": [["C", "4e", 0.1416, 0.1134, 0.1397], ["C", "4e", 0.1628, 0.5096, 0.7246], ["C", "4e", 0.2298, 0.0605, 0.0942], ["C", "4e", 0.2704, 0.6862, 0.7648], ["C", "4e", 0.339, 0.6134, 0.6344], ["C", "4e", 0.3578, 0.737, 0.7191], ["H", "4e", 0.0207, 0.2183, 0.2469], ["H", "4e", 0.0566, 0.2482, 0.1089], ["H", "4e", 0.286, 0.7199, 0.3311], ["H", "4e", 0.4422, 0.6264, 0.2495], ["O", "4e", 0.0764, 0.0336, 0.2707], ["I", "4e", 0.1889, 0.2403, 0.9653], ["Cl", "4e", 0.454, 0.6785, 0.5825]], "relaxed_in": "r²SCAN+rVV10", "starting_structure": "a measured one from the Crystallography Open Database"}, "ground_state": {"method": "r²SCAN+rVV10", "program": "dft", "energy_above_hull_meV_per_atom": 264, "magnetic_order": "none"}, "notes_on_the_results": {"notes": ["Every transition is moved up by 0.78 eV, which makes the least direct gap 4.31 eV, as in HSE06. The band gap in HSE06 is 4.29 eV, and without phonons nothing is absorbed between the two.", "The transition across r²SCAN+rVV10's least direct gap, at Γ, is weak: its Kane energy 2|p|²/m is 0.78 eV, as a mean over polarisations. The first transition at that point whose mean Kane energy is 1 eV or more lies 0.27 eV higher.", "Some polarisation reaches 1 per μm at 4.31 eV, and at 4.51 eV all of them do, a spread of 0.19 eV.", "Up to 11 eV, the mean ε₂, smoothed, has peaks of 5.1 at 5.5 eV, 2.5 at 7.9 eV and 3.3 at 10.0 eV.", "The remaining notes are on the crystal's structure and ground state.", "Its volume ends 5% smaller than in the measured structure from which it began. The calculation leaves out thermal and zero-point expansion."]}, "run_times": {"this_property": ["HSE06 single point with band energies (52 atoms, 15 k-points, bands at 1 k-point): 2.6 min on 32 vCPUs (AMD EPYC).", "r²SCAN+rVV10 single point with independent-particle optics, 2 runs (52 atoms, 24 k-points): 19 s (1 k-point for the optics, 88 empty bands) and 6.8 min (151 empty bands) on 16 vCPUs (AMD EPYC).", "Together these used 3.3 vCPU-hours."]}}